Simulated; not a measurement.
{"formula": "C14H8Cl2CuO4", "space_group": "P2_1/c", "property": "relaxed structure and formation energy", "method": {"name": "r²SCAN+rVV10", "program": "dft", "known_error": "On molecular and organic crystals with hydrogen in our tests, none with a Hubbard U, it put 14 formation energies 0.1 eV per atom below their measured enthalpies, and made volumes 5% too small, on average. Its competing phases and elements may have used any of our builds. Put on one zero, their energies agreed within 0.13 meV per atom in nine of ten, but about one magnetic run in fifty ended in another state."}, "notes": ["The hull is built from a list of measured and predicted phases of these elements, in the same method. Most of those were relaxed by a learned potential and then loosely by DFT, which in a few left the potential's cell as it was.", "In our tests the cohesive energies of 22 transition metals missed by 0.4 eV per atom on average, and a compound carries its elements' errors in proportion.", "The formation energy leaves out zero-point energy, which matters with so much hydrogen.", "The cohesive energy is relative to free atoms, and not to free molecules.", "An organic compound can lie far above the hull and still keep, since its bonds change only over high barriers.", "The groups are judged by their atoms' distances, and leave out bonds to metals.", "A label such as H1 counts that element's sites, in the structure's order.", "The formation energy is relative to fcc Cu, H₂ molecules, graphite, O₂ molecules and Cl₂ molecules.", "Our list of phases has no other structure of this formula, so none was compared.", "r²SCAN binds monovalent Cu in oxides too weakly against divalent Cu and the metal, by about 0.1 eV for each Cu atom in our test against measurement. So it makes Cu₂O unstable against CuO and Cu, though the real one is stable. r²SCAN binds monovalent Cu in halides too weakly against divalent Cu and the metal, by 0.3 to 0.5 eV for each Cu atom in our tests against measurement. So it makes the real CuCl, CuBr and CuI unstable, and halides with less Cu too stable.", "Without a U, the gap in r²SCAN+rVV10 of a compound with moments on an open d shell can be several times too narrow.", "r²SCAN+rVV10 can choose the wrong magnetic order, or give one to a crystal that really has none."], "values": {"formation_energy_eV_per_atom": -0.241, "energy_above_hull_meV_per_atom": 288, "cohesive_energy_eV_per_atom": 5.23, "band_gap_eV": 1.54, "gap_is_direct": false, "least_direct_gap_eV": 1.55, "density_g_per_cm3": 2.03, "volume_Å3_per_atom": 10.56, "magnetic_order": "antiferromagnetic", "kind_of_order_is_decided_in_this_method": true, "net_moment_μB_per_formula_unit": 0.0, "covalent_groups_of_non_metals_per_formula_unit": {"C7H4ClO2": 2}, "dimensions_of_bonding": 0, "is_polar": false, "nearest_neighbours_Å": {"H–C": 1.08, "C–O": 1.25, "C–C": 1.37, "C–Cl": 1.74, "Cu–O": 1.91}, "neighbours": {"Cu": "4 O (2 at 1.91 and 2 at 1.92 Å) [CuO₄ square, angles 87 to 93°]", "H1, H2, H3 and H4": "1 C at 1.08 to 1.10 Å", "C1": "1 H at 1.10 Å, 1 O at 1.25 Å and 1 C at 1.42 Å (O–C–C 126°)", "C2": "3 C (1 at 1.41, 1 at 1.42 and 1 at 1.43 Å)", "C3": "1 O at 1.30 Å and 2 C at 1.42 and 1.43 Å", "C4, C5 and C7": "1 H at 1.08 Å and 2 C at 1.37 to 1.42 Å (C–C–C 120 to 122°)", "C6": "2 C at 1.37 and 1.40 Å (120° apart) and 1 Cl at 1.74 Å", "O1 and O2": "1 C at 1.25 to 1.30 Å and 1 Cu at 1.91 to 1.92 Å (C–O–Cu 126°)", "Cl": "1 C at 1.74 Å"}, "shortest_distances_of_other_pairs_Å": {"Cu–Cu": 3.75}, "lowest_mixture_of_other_formulas": [{"formula": "C", "share_of_atoms": 0.477}, {"formula": "(H3O)Cl·3H2O", "space_group": "P2_1", "share_of_atoms": 0.322, "formation_energy_eV_per_atom": -1.045, "structure_is_by_analogy": true}, {"formula": "H2O", "space_group": "R-3", "share_of_atoms": 0.103, "formation_energy_eV_per_atom": -1.067, "structure_is_from": "the Materials Project"}, {"formula": "Cu3Cl4", "space_group": "I-42m", "share_of_atoms": 0.081, "formation_energy_eV_per_atom": -0.725, "structure_is_from": "OQMD"}, {"formula": "CO2", "space_group": "Pa-3", "share_of_atoms": 0.017, "formation_energy_eV_per_atom": -1.384, "structure_is_from": "the Materials Project"}], "energy_above_that_mixture_meV_per_atom": 288}, "structure": {"cell": {"a": 13.704, "b": 3.746, "c": 12.273, "beta": 103.59}, "sites": [["Cu", "2a", 0, 0, 0], ["H", "4e", 0.1018, -0.0012, 0.735], ["H", "4e", 0.2497, 0.2089, 0.2466], ["H", "4e", 0.2693, 0.6732, 0.1377], ["H", "4e", 0.4067, 0.6834, 0.5474], ["C", "4e", 0.0968, 0.0732, 0.8199], ["C", "4e", 0.1766, 0.2185, 0.3838], ["C", "4e", 0.18, 0.1108, 0.4965], ["C", "4e", 0.2552, 0.1272, 0.3325], ["C", "4e", 0.2656, 0.5851, 0.0528], ["C", "4e", 0.3366, 0.56, 0.8912], ["C", "4e", 0.3423, 0.666, 0.0022], ["O", "4e", 0.0216, 0.5362, 0.3515], ["O", "4e", 0.1102, 0.1806, 0.5488], ["Cl", "4e", 0.4326, 0.6796, 0.8275]], "relaxed_in": "r²SCAN+rVV10", "before_relaxation": {"source": "a measured one from the Crystallography Open Database", "space_group": "P2_1/c", "cell": {"a": 13.735, "b": 3.844, "c": 12.492, "beta": 102.26}, "sites": [["Cu", "2a", 0, 0, 0], ["H", "4e", 0.1024, 0.0321, 0.7511], ["H", "4e", 0.2528, 0.1781, 0.2627], ["H", "4e", 0.2645, 0.6438, 0.1225], ["H", "4e", 0.3932, 0.7168, 0.5404], ["C", "4e", 0.0973, 0.0858, 0.8234], ["C", "4e", 0.1765, 0.2133, 0.3857], ["C", "4e", 0.1786, 0.1172, 0.496], ["C", "4e", 0.2556, 0.1169, 0.3353], ["C", "4e", 0.2624, 0.5732, 0.051], ["C", "4e", 0.3345, 0.5616, 0.8924], ["C", "4e", 0.3388, 0.6602, 0.0015], ["O", "4e", 0.0231, 0.5225, 0.3527], ["O", "4e", 0.1084, 0.1901, 0.5476], ["Cl", "4e", 0.4314, 0.6849, 0.8297]]}}, "measured": ["Measured at 295 K: a = 13.735 Å, b = 3.844 Å, c = 12.492 Å and β = 102.26° (Zianna et al., RSC Adv., 2015; COD 7220198). The relaxed volume is 5.0% smaller. In the measured cell, the relaxed fractional coordinates put every atom but H within 0.07 Å of its measured place, and every H within 0.24 Å. A measured place of H is often rough, above all where it was found with X-rays, which hardly see H and put it too near the atom that it is bonded to."], "notes_on_the_results": {"notes": ["DFT reaches this structure both by itself and after a learned potential has taken the relaxation's first steps. No distortion of lower symmetry was looked for, except any that an order of spins or orbitals brings, so the crystal may be unstable against one.", "The strongest bonds, judged by their lengths, form separate CuH₈C₁₄O₄Cl₂ groups, and the shortest contact between those is H–H at 2.25 Å. Between atoms other than H it is C–O at 2.76 Å.", "The band gap is indirect, from Γ to the zone-boundary point k = (0, 0, 0.5). At their nearest, the two edges' k-points lie 0.26 Å⁻¹ apart. The least direct gap lies at Γ. Here k is in the reciprocal axes of the conventional cell."]}, "run_times": {"relaxation_and_ground_state": ["The learned potential PET-MAD, first guess at the structure, which DFT may not use (58 atoms): 51 s on 4 vCPUs (AMD EPYC).", "r²SCAN+rVV10 single point, 15 runs: from 7 s (58 atoms, 16 k-points, spin-polarised, light settings) to 40 s (116 atoms, 6 k-points, spin-polarised, light settings) on 16 vCPUs, summing to 4.7 min.", "r²SCAN+rVV10 relaxation, 5 runs (58 atoms, spin-polarised): from 30 s (18 k-points, 2 steps) to 2.4 min (18 k-points, 13 steps) on 16 vCPUs (Intel Xeon), summing to 6.5 min.", "r²SCAN+rVV10 single point with band energies, 2 runs (58 atoms, 60 k-points, spin-polarised): 61 s (bands at 80 k-points) and 65 s (bands at 30 k-points) on 16 vCPUs.", "Together these used 3.6 vCPU-hours."]}}